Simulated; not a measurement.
{"step": "BC* → B* + C*", "face": "Mo(321)", "about": "Part of a survey of atoms and small clusters of C, B, Si and P, some with N or O, which a precursor or co-reactant might leave in the thermal atomic layer deposition of Mo on itself. The slab was cut from the crystal at rev-vdW-DF2's lattice (a = 3.149 Å), and is 8.2 Å thick, with its lowest 45% of atoms held. It has narrow (110) terraces, between close-packed steps. In rev-vdW-DF2's tests of this slab with Cl, CO and an adatom, a finer k-mesh than the energies' moved an energy of adsorption by up to 0.02 eV (0.9%), a wider cell (where the site was the same) by 0.010 eV (0.5%), and more held layers by 0.007 eV (0.4%), where the percentages are of those energies' mean size.", "method": "Plane-wave PAW DFT in our DFT code. rev-vdW-DF2 made the structures and vibrations, from starts that learned potentials proposed, and r²SCAN+rVV10, optB88-vdW and RPBE are single points on those structures. optB88-vdW is close kin to rev-vdW-DF2, so their agreement shows little, and RPBE has no dispersion, so it binds large fragments too weakly. A star marks what is adsorbed. Each fragment is alone in its cell on a clean face, where a film that grows is crowded and rough. Energies are electronic, with no zero-point energy unless they say so. The slab is Mo66, with its lowest 30 atoms held, in a cell of 1.11 nm² by 22.5 Å, with a dipole correction. Its k-mesh is 2×2 shifted for structures and 3×3 for energies, which are extrapolated from a Gaussian smearing of 0.2 eV. Each energy had a search for lower electronic states. rev-vdW-DF2's also tested for a magnet, and the other methods have spin only where it found one. Wavenumbers are with the slab held still, so by the reduced mass the stretch of a bond to one of its atoms is too low, by up to about half where that atom is much the lighter. Reactants and products are each at their lowest found, and apart, from runs that aren't among those timed here. Atoms count as bonded within 1.22 times the sum of their covalent radii plus 0.1 Å, and hollows of different stacking aren't told apart.", "search": "The learned potential PET-MAD began 18 scans and 40 guesses with the bonds half made, and refined the lowest, which it also tried at 24 other places. Another learned potential climbed from 32 copies of the lowest tops. DFT tried 2 of the lowest paths, and a lower one may exist. Moves between sites and conformers are taken to be faster than the step. One calculator jumped between all these structures, which is the likely cause of any warning on its trajectory's energy.", "known_errors": ["Against 15 barriers of small molecules on Ru, Rh, Ir and NiAl, derived from measurements (three are those of functionals that match molecular beams, one of them RPBE), the mean absolute error was 0.41 eV (46% of the mean size) in rev-vdW-DF2, 0.50 (55%) in r²SCAN+rVV10, 0.35 (39%) in optB88-vdW and 0.16 (18%) in RPBE. On average rev-vdW-DF2 put the 7 from the gas 0.56 eV (77%) too low, the 5 splittings on the surface 0.29 eV (31%) too low and the 3 recombinations 0.28 eV (22%) too high. In rev-vdW-DF2, 29 differences between them of over 0.2 eV (0.87 on average) were 58% off, and 86% had the right sign. So rev-vdW-DF2 missed our pass mark (0.2 eV and 25%, with differences under 50% off and 85% right in sign). RPBE met it. Trends between faces are barely tested. No measured case had a halogen, a precursor or a large ligand, or was on Mo or a silicide.", "No measured case had B, Si, P, a bare cluster or a C–C scission, and the error in an energy of formation grows with each atom.", "A random 162 steps were searched again on PET-MAD alone, about three times as hard and from another seed. In rev-vdW-DF2 its top was over 0.1 eV lower (about 14% of a typical barrier) in 24, and that much higher in 11. Only 10 of the lower ones were converged saddles that lead to the products, and those were at most 0.5 eV lower.", "As a test of the program alone, VASP made r²SCAN+rVV10 single points on the same structures for 1099 steps of smaller fragments without spin. Its barriers differed from our DFT code's by a mean 0.004 eV (0.6% of their mean size), and by at most 0.03."], "outcome": "On the lowest proposed path DFT couldn't converge this step's saddle, so the barrier is only an estimate, which may be too high or too low. The top is no stationary point: DFT relaxed it with its reacting coordinates held where PET-MAD's path was highest, and with springs on any other bond within the adsorbate that was about to part. ", "reaction_energy_eV": {"rev-vdW-DF2": 0.53, "r²SCAN+rVV10": 0.53, "optB88-vdW": 0.55, "RPBE": 0.54, "range": "0.02 eV, 4% of their mean size (0.02 eV without RPBE)", "signs": "agree"}, "in_rev-vdW-DF2": {"apart": {"BC*": "B to 4 Mo; C to 3 Mo", "B*": "B to 4 Mo", "C*": "C to 4 Mo"}, "at_the_top": {"bonds_to_the_slab_Å": {"B1–Mo(s)": [2.21, 2.26, 2.27, 2.32], "C2–Mo(s)": [2.06, 2.08, 2.08, 2.3]}, "bader_charge_e": -1.77, "bader_charges_e": {"B1": -0.64, "C2": -1.13}, "work_function_eV": {"clean": 4.45, "with_it": 4.6}, "d_band_centre_of_the_bonded_atoms_when_clean_eV": -0.2, "largest_move_of_a_slab_atom_Å": 0.36, "wavenumbers_cm-1": "290 339 379 464 470 506", "structure_Å": "B1 0.00 0.00 0.19; C2 -1.94 1.86 0.06; Mo(s) -1.11 0.56 -1.64; Mo(s) 0.96 -1.33 -1.45; Mo(s) 1.79 1.09 -0.67; Mo(s) -1.08 -1.98 0.04; Mo(s) -3.16 2.51 -1.50; Mo(s) -0.26 2.88 -0.59; Mo(s) -2.92 0.04 0.09"}}, "notes": ["Another path has a saddle in rev-vdW-DF2, at +0.61 eV from this top."], "run_times": ["a search for a fragment's poses with the learned potential PET-MAD (68 atoms): 83 s on 16 vCPUs (AMD EPYC).", "a search for a step's saddles with the learned potential PET-MAD (68 atoms): 369 s on 16 vCPUs (Intel Xeon).", "rev-vdW-DF2 search for a saddle and its ends in our DFT code, with the learned potential PET-MAD choosing the steps (68 atoms): 3,357 s on 16 vCPUs (Intel Xeon).", "rev-vdW-DF2 relaxation of a slab in our DFT code (66 atoms): 29 s on 16 vCPUs (AMD EPYC).", "rev-vdW-DF2 single point on a slab in our DFT code, with a search for lower electronic states, 3 runs (66 to 68 atoms): 15 to 1,197 s each on 16 vCPUs (AMD EPYC, Intel Xeon).", "r²SCAN+rVV10 single point on a slab in our DFT code, with a search for lower electronic states, 2 runs (66 to 68 atoms): 109 to 115 s each on 16 vCPUs (AMD EPYC).", "optB88-vdW single point on a slab in our DFT code, with a search for lower electronic states, 2 runs (66 to 68 atoms): 31 to 118 s each on 16 vCPUs (AMD EPYC, Intel Xeon).", "RPBE single point on a slab in our DFT code, with a search for lower electronic states, 2 runs (66 to 68 atoms): 29 to 59 s each on 16 vCPUs (AMD EPYC).", "searches for saddles and their ends with a learned potential, and not DFT (68 atoms): 17 s on one shared H100.", "rev-vdW-DF2 force constants of an adsorbate by finite differences in our DFT code (68 atoms): 291 s on 16 vCPUs (Intel Xeon)."]}